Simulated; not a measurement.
{"formula": "TiCoSb", "space_group": "F-43m", "property": "point defect", "of": {"defect": "Sn on Sb's site"}, "method": {"name": "r²SCAN supercell at one k-point, searched from several starting structures in PBEsol, corrected for its size, and set against HSE06's band edges", "program": "VASP 6.6.1, with our DFT code for the band edges and the permittivity, and pydefect 0.10.1 for the correction", "known_error": "Twenty-four acceptors' levels were 0.26 eV from measured ones on average, and mostly too deep; formation energies were 0.5 eV off for Schottky and Frenkel pairs, nearly all in halides, and a like calculation of neutral oxygen vacancies was 0.8 eV off."}, "notes": ["Charges from +1 to −1 were calculated, in a supercell of 48 atoms whose images lie 10.1 Å apart. There, at one mean-value k-point, away from Γ, VASP relaxed seven defect structures with PBEsol, and then, with r²SCAN, the best at each charge that the defect held. A relaxation stops, often at its first step in the second functional, once it is predicted to gain under 4 meV more in the first or 8 meV in the second, and that gain is counted. One that runs out of steps may have up to 50 meV left. The size correction (after Kumagai and Oba) uses a static permittivity of 29.", "This method can miss carriers that trap themselves on low-spin Co in its oxides, so it may miss one on Co here, and a shallow level may in truth be deep.", "Only the nearest neighbours are listed, so longer bonds may be left out. HSE06 may make the gap of a non-magnetic compound of Co far too wide, as it does pyrite's by over 1 eV, so levels may lie nearer one edge or both than is given. The edges' error also passes into the formation energies of charged states, and of those with a shallow or localised carrier.", "The remaining notes are on the crystal's structure and ground state.", "The gap in r²SCAN is typically 20 to 30% too narrow, by our tests."], "caution": "Some of these results are doubtful; see the notes after them.", "values": {"host_band_gap_eV": 1.41, "stable_charges": [0, -1], "transition_levels": [{"charges": "0/-1", "above_valence_band_eV": 0.03, "below_conduction_band_eV": 1.38, "kind": "shallow acceptor"}], "formation_energy_with_fermi_level_at_valence_band_top_eV": {"0": 0.6, "-1": 0.63}, "formation_energy_with_fermi_level_in_mid_gap_eV": -0.08, "growth_for_these_energies": {"favours_the_defect": "most", "chemical_potentials_from_elements_at_0_K_eV": {"Sn": -0.04, "Sb": -0.9}, "in_equilibrium_with": ["solid Ti₆Sn₅ from the Materials Project", "solid Ti₂Sn₃ from the Materials Project", "solid Co₂TiSn from the Materials Project"]}}, "structure": {"cell": {"a": 5.853}, "sites": [["Ti", "4a", 0, 0, 0], ["Co", "4c", 0.25, 0.25, 0.25], ["Sb", "4b", 0.5, 0.5, 0.5]], "relaxed_in": "r²SCAN", "starting_structure": "a calculated one from the Materials Project"}, "ground_state": {"method": "r²SCAN", "program": "our DFT code", "energy_above_hull_meV_per_atom": 0, "magnetic_order": "none"}, "notes_on_the_results": {"notes": ["Aligned by the mean electrostatic potential, HSE06's valence-band top lies 0.24 eV below r²SCAN's, and its conduction-band bottom 0.02 eV below r²SCAN's, whose gap is 1.19 eV with the supercell's settings. These values leave out spin–orbit coupling, which narrows the ground state's gap by 0.02 eV. Unless it is said below, a deep level stays put while those edges move, so its depth changes by that edge's shift.", "The level (0/−1) is shallow: no deeper state of its hole was found by a search that began in PBEsol, and a hydrogen-like model with a calculated band mass of 1.8 free-electron masses binds it by roughly 0.028 eV.", "At a charge of −1, it has 4 Co at 2.57 Å and 6 Ti at 2.91 Å, where Sb had 4 Co at 2.53 Å and 6 Ti at 2.93 Å.", "With the Fermi level at the valence-band top, the formation energy is 0.81 eV at a charge of +1. By these runs that charge is never stable, and in a larger cell the defect may not keep it.", "With the Fermi level less than 0.78 eV below the conduction-band bottom its energy is below zero, so it would form until it had pushed the Fermi level back."]}, "run_times": {"this_property": ["Our DFT code, r²SCAN single point (3 atoms, 6×6×6 k-mesh): 4 s on 4 vCPUs (Intel Xeon 6975P-C).", "Our DFT code, HSE06 single point with band energies (3 atoms, 7×7×7 k-mesh, bands at 5 k-points): 44 s on 16 vCPUs (AMD EPYC).", "Our DFT code, r²SCAN single point with band energies (3 atoms, 7×7×7 k-mesh, bands at 4 k-points): 5 s on 4 vCPUs (AMD EPYC).", "Our DFT code, r²SCAN DFPT Γ-point phonons, permittivity and Born charges with their ground state (3 atoms, 7×7×7 k-mesh, further k-points of its own for the field's response): 8 s on 4 vCPUs (AMD EPYC).", "pydefect, finite-size charge corrections, 7 runs: 2 to 3 s each on 4 vCPUs (AMD EPYC), summing to 20 s.", "Its runs, timed or not, include those on the perfect crystal, and any on an element, but not those behind its hull of competing phases."]}}